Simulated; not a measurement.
{"property": "hyperfine couplings of a paramagnetic defect, as ESR and ENDOR would see them", "host": "monoclinic ZrO₂", "formula": "ZrO2", "defect": "C on a site of O next to Hf on a site of Zr", "symbol": "C_O–Hf_Zr", "charge": 1, "spin_S": "1/2", "lies_on": "site 2 of O's 2 kinds (3 Zr at a mean 2.09 Å in the crystal)", "method": "Every coupling is calculated by DFT, and not measured, in the plane-wave PAW program VASP 6.6.1 (a patched build), with the tensors as in Szász, Hornos, Marsman and Gali (Phys. Rev. B 88, 075202). Each is under its method's name: the screened hybrid HSE06; DD-PBE0, an unscreened hybrid with a share of 1/ε∞ = 0.206 of exact exchange (with ε∞ from r²SCAN in our DFT code); the meta-GGA r²SCAN; or the GGA PBEsol. With less exact exchange a trapped carrier tends to spread further. The cell has 144 sites, on r²SCAN's lattice from our DFT code, with the Γ point alone, a cutoff of 400 eV and the PAW files C, Hf_sv, O and Zr_sv_GW. The starting structure and the spin came from an earlier search over sites, shapes and spins, in r²SCAN and HSE06 in our DFT code. HSE06 relaxed it at that spin, aiming at forces under 0.05 eV/Å. Each method was then made self-consistent at that one structure and spin, from HSE06's orbitals. The contact term includes VASP's perturbative term for the core's polarisation at C and O, which VASP finds with a GGA's potential in every method. It leaves out the frozen core's polarisation at Hf and Zr. No quadrupole coupling is given for Hf, as the field gradient there depends too much on the PAW file or on spin–orbit coupling. The calculation is scalar-relativistic, with no spin–orbit coupling, and so has no g shift and no orbital term. It has no vibrations either. Nuclear spins, moments and abundances are from EasySpin's table, after Stone (IAEA INDC(NDS)-0658 and 0650).", "lab_check": "For nuclei other than transition-metal guests' own, the method passed its check against 73 measured couplings of 45 centres: HSE06's median error in a coupling's size was 7%, with 65 within 30%. DD-PBE0's was 7%, r²SCAN's 10% and PBEsol's 19%. HSE06's median error in 16 measured quadrupole couplings' sizes was 8%, and 58 of 71 centres had the point group of their source's model. Signs weren't checked, and many of the measured values were read from abstracts or from others' tables. Another 8 measured centres have no finished calculation.", "known_error": "In tests in HSE06 on a few centres, the largest coupling of the atom with the most spin changed by up to 7% in a cell twice as large (5 centres, in SiC, AlN, Si₃N₄ and HfO₂), by up to 3% with a higher cutoff and finer grids (9 centres), and by under 1% when relaxed further (10). In the first two of those tests, weaker couplings changed by up to 11% and 6%. All of those were at the Γ point. For five more centres in smaller cells of InGaZnO₄, In₂O₃ and ZnO, three of them at a mean-value point, the higher cutoff and finer grids changed none by over 4%. In narrower gaps the spin reaches further, and the errors are larger: for Se⁺ in Si, in PBEsol, 512 sites on a mesh changed the nearest Si's coupling by about 20%, and a weaker one by over a factor of two. Each PAW file was tested on a few small radicals or free ions, against all-electron X2C in PySCF in the same functional, with the coupling's operator by our own code. Each isotope below has VASP's error in a for the worst test with s-like spin, and for the worst with pure p or d spin, whose a comes from polarisation alone, where there was such a test. Those errors are percentages of the all-electron HSE06 value, and a positive one lies on the side away from zero. With p or d spin, much of r²SCAN's and PBEsol's difference from HSE06 in a is this error in the core's treatment, so b and the atoms' spins compare the functionals more fairly. The field gradients weren't tested in that way. Quadrupole couplings of B, Zn, Ga, Ge and In may be somewhat off. Searching 61 defects again, with three times the random moves, found a lower state at 7 of their 183 stable charges (4%).", "definitions": "Couplings are for H = S·A·I, with the state's whole spin S, and include the sign of the isotope's magnetic moment. The isotropic part a is the contact term. The axial part b is half of the dipolar principal value of largest size, so an axial tensor has a + 2b along its axis and a − b across it. At g = 2, 28.0 MHz splits a line by 1 mT. Vzz is the electric field gradient's principal value of largest size, and η is |Vxx − Vyy|/|Vzz|. In the methods other than HSE06, b and Vzz are from the principal values whose axes lie nearest to HSE06's. An atom's spin is the net spin, in electrons, of all the space that is nearer to it than to any other atom, so a vacancy's is shared among its neighbours. The parts by angular momentum are those within its PAW sphere, which misses much of a diffuse orbital and can take in some of a neighbour's. Places are in Å from the defect's middle. They and the axes are in the Cartesian frame of the primitive cell below. A small v is a vacancy.", "notes": ["A small a of Zr is rough, and wasn't used in finding the point group. The couplings were calculated with VASP's fine grid doubled. "], "structure_in_HSE06": {"in_words": "One C lies 0.86 Å from a 3-fold site of O, with 1 O at 1.44 Å, 1 Zr at 2.15 Å and 1 Hf at 2.22 Å. One Hf lies on a 7-fold site of Zr, with 6 O at 2.08 to 2.27 Å and 1 C at 2.22 Å. Those two atoms are 2.22 Å apart.", "atoms_as_element_x_y_z_spin": ["C 0.92 0.56 -0.24 0.71", "Hf -0.92 -0.56 0.24 0.02", "O 1.09 1.09 -1.58 0.08", "O 0.29 -2.13 -0.38 0.03", "O -1.59 0.97 -1.08 0.01", "O -0.03 -1.11 2.11 0.00", "O -1.98 -1.57 -1.32 0.00", "Zr 2.25 2.24 -0.06 0.03", "O -2.43 -1.68 1.34 0.00", "O -1.92 1.01 1.53 0.01", "O 0.42 3.26 -0.42 0.03", "O 3.15 1.07 1.56 0.01", "O 3.67 1.00 -1.13 0.02", "Zr 1.70 -0.13 2.57 0.00"]}, "spin_on_all_atoms_by_element": {"HSE06": {"C": 0.71, "Hf": 0.02, "O": 0.22, "Zr": 0.06}, "DD-PBE0": {"C": 0.7, "Hf": 0.02, "O": 0.22, "Zr": 0.07}, "r²SCAN": {"C": 0.7, "Hf": 0.01, "O": 0.22, "Zr": 0.06}, "PBEsol": {"C": 0.64, "Hf": 0.02, "O": 0.25, "Zr": 0.09}}, "isotopes": {"¹³C": {"I": "1/2", "γ/2π_MHz/T": 10.708, "natural_abundance_percent": 1.07, "tests_on_radicals": {"with s-like spin": {"all_electron_a_in_HSE06_MHz": 288, "VASP's_error_percent": {"HSE06": 1, "r²SCAN": 9, "PBEsol": 5}}, "with pure p spin": {"all_electron_a_in_HSE06_MHz": 83.2, "VASP's_error_percent": {"HSE06": 5, "r²SCAN": 40, "PBEsol": 19}}, "VASP's_error_in_b_in_HSE06_percent": 3}}, "¹⁷⁷Hf": {"I": "7/2", "γ/2π_MHz/T": 1.728, "Q_barn": 3.37, "natural_abundance_percent": 18.6, "tests_on_radicals": {"with pure d spin": "none", "with s-like spin": {"all_electron_a_in_HSE06_MHz": 511, "VASP's_error_percent": {"HSE06": 10, "r²SCAN": 10, "PBEsol": 12}}, "VASP's_error_in_b_in_HSE06_percent": -7}}, "¹⁷O": {"I": "5/2", "γ/2π_MHz/T": -5.774, "Q_barn": -0.0256, "natural_abundance_percent": 0.038, "tests_on_radicals": {"with s-like spin": {"all_electron_a_in_HSE06_MHz": -275, "VASP's_error_percent": {"HSE06": 3, "r²SCAN": 15, "PBEsol": 6}}, "with pure p spin": {"all_electron_a_in_HSE06_MHz": -58.8, "VASP's_error_percent": {"HSE06": 5, "r²SCAN": 69, "PBEsol": 19}}, "VASP's_error_in_b_in_HSE06_percent": 2}}, "⁹¹Zr": {"I": "5/2", "γ/2π_MHz/T": -3.975, "Q_barn": -0.176, "natural_abundance_percent": 11.22, "tests_on_radicals": {"with pure d spin": {"all_electron_a_in_HSE06_MHz": 241, "VASP's_error_percent": {"HSE06": 16, "r²SCAN": 58}}, "with s-like spin": {"all_electron_a_in_HSE06_MHz": -255, "VASP's_error_percent": {"HSE06": -12, "r²SCAN": -9, "PBEsol": -10}}, "VASP's_error_in_b_in_HSE06_percent": 0}}}, "about_the_shells": "No symmetry was imposed on the runs. The approximate point group has those of the crystal's operations that keep the nearby atoms within 0.07 Å (0.2 Å in a flexible network, if its bonds match), and the main spins and their couplings within 15%, in HSE06 or on a mesh if one was run. Spins and tensors are averaged over it, since the supercell and its k-point often have less symmetry than the defect. Where they split like nuclei by more than that, the group found is too low. A shell is the nuclei of one element that lie about as far from the defect's middle and whose principal values match within about 5% of the largest, by symmetry or by chance. Its values are their mean, and its place, neighbours and axis are those of one of them. Only the defect's own atoms, those with the most spin and the most strongly coupled are given, and none that lies nearly as close to the defect's image in the next cell. The values are for one frozen structure, whose spin can be gathered on fewer atoms than ESR finds. A real centre that hops or tunnels between like distortions shows their average, and one on another of the host's sites may differ.", "approximate_point_group": "C1", "shells": [{"nucleus": "¹³C", "count": 1, "role": "the defect's own and the one with the most spin in HSE06", "place_Å": "0.92 0.56 -0.24", "neighbours": "1 O at 1.44 Å, 1 Zr at 2.15 Å and 1 Hf at 2.22 Å", "spin_on_each_atom": {"HSE06": 0.707, "DD-PBE0": 0.699, "r²SCAN": 0.7, "PBEsol": 0.638}, "spin_in_its_sphere_in_HSE06": {"s": 0.023, "p": 0.339}, "isotropic_a_MHz": {"HSE06": 83.1, "DD-PBE0": 79.7, "r²SCAN": 151, "PBEsol": 61.9}, "core's_part_of_a_in_HSE06_MHz": -71.4, "axial_b_MHz": {"HSE06": 62.5, "DD-PBE0": 62.1, "r²SCAN": 64.3, "PBEsol": 55.9}, "principal_values_in_HSE06_MHz": [208, 24.3, 16.8], "axis_of_b_in_HSE06": "-0.65 0.74 0.16"}, {"nucleus": "¹⁷⁷Hf", "count": 1, "role": "the defect's own", "place_Å": "-0.92 -0.56 0.24", "from_the_nearest_atom_with_the_most_spin_Å": 2.22, "neighbours": "6 O at 2.08 to 2.27 Å and 1 C at 2.22 Å", "spin_on_each_atom": {"HSE06": 0.016, "DD-PBE0": 0.016, "r²SCAN": 0.014, "PBEsol": 0.022}, "spin_in_its_sphere_in_HSE06": {"d": 0.01}, "isotropic_a_MHz": {"HSE06": -15.4, "DD-PBE0": -14.6, "r²SCAN": -20.8, "PBEsol": -10.8}, "axial_b_MHz": {"HSE06": 1.44, "DD-PBE0": 1.47, "r²SCAN": 1.32, "PBEsol": 1.55}, "principal_values_in_HSE06_MHz": [-17.3, -16.3, -12.5], "axis_of_b_in_HSE06": "0.25 0.91 0.34"}, {"nucleus": "¹⁷O", "count": 1, "place_Å": "1.09 1.09 -1.58", "from_the_nearest_atom_with_the_most_spin_Å": 1.44, "neighbours": "1 C at 1.44 Å and 3 Zr at 2.23 to 2.24 Å", "spin_on_each_atom": {"HSE06": 0.075, "DD-PBE0": 0.076, "r²SCAN": 0.077, "PBEsol": 0.08}, "spin_in_its_sphere_in_HSE06": {"s": 0.001, "p": 0.046}, "isotropic_a_MHz": {"HSE06": -10.1, "DD-PBE0": -9.42, "r²SCAN": -21.0, "PBEsol": -4.65}, "core's_part_of_a_in_HSE06_MHz": 8.88, "axial_b_MHz": {"HSE06": -12.2, "DD-PBE0": -12.3, "r²SCAN": -11.6, "PBEsol": -12.5}, "principal_values_in_HSE06_MHz": [-34.5, 3.01, 1.21], "axis_of_b_in_HSE06": "-0.62 0.78 0.11", "quadrupole_coupling_eQVzz/h_MHz": {"HSE06": -7.1, "DD-PBE0": -7.07, "r²SCAN": -7.17, "PBEsol": -6.63}, "η_in_HSE06": 0.4}, {"nucleus": "⁹¹Zr", "count": 1, "place_Å": "-0.45 2.57 -2.26", "from_the_nearest_atom_with_the_most_spin_Å": 3.15, "neighbours": "7 O at 2.04 to 2.29 Å", "spin_on_each_atom": {"HSE06": 0.012, "DD-PBE0": 0.013, "r²SCAN": 0.013, "PBEsol": 0.015}, "spin_in_its_sphere_in_HSE06": {"s": 0.003, "p": 0.001, "d": 0.008}, "isotropic_a_MHz": {"HSE06": -16.4, "DD-PBE0": -16.7, "r²SCAN": -15.4, "PBEsol": -18.3}, "axial_b_MHz": {"HSE06": -2.08, "DD-PBE0": -2.13, "r²SCAN": -2.0, "PBEsol": -2.45}, "principal_values_in_HSE06_MHz": [-20.6, -14.7, -14.1], "axis_of_b_in_HSE06": "0.68 -0.67 0.29", "quadrupole_coupling_eQVzz/h_MHz": {"HSE06": -27.5, "DD-PBE0": -27.5, "r²SCAN": -27.4, "PBEsol": -27.0}, "η_in_HSE06": 0.88}, {"nucleus": "¹⁷O", "count": 1, "place_Å": "0.29 -2.13 -0.38", "from_the_nearest_atom_with_the_most_spin_Å": 2.77, "neighbours": "2 Zr at 2.06 to 2.11 Å and 1 Hf at 2.08 Å", "spin_on_each_atom": {"HSE06": 0.026, "DD-PBE0": 0.026, "r²SCAN": 0.027, "PBEsol": 0.029}, "spin_in_its_sphere_in_HSE06": {"s": 0.001, "p": 0.018}, "isotropic_a_MHz": {"HSE06": -11.2, "DD-PBE0": -10.9, "r²SCAN": -12.4, "PBEsol": -9.34}, "core's_part_of_a_in_HSE06_MHz": 3.04, "axial_b_MHz": {"HSE06": -3.97, "DD-PBE0": -4.01, "r²SCAN": -4.2, "PBEsol": -4.24}, "principal_values_in_HSE06_MHz": [-19.1, -7.25, -7.17], "axis_of_b_in_HSE06": "0.48 0.87 -0.09", "quadrupole_coupling_eQVzz/h_MHz": {"HSE06": -0.91, "DD-PBE0": -0.87, "r²SCAN": -0.76, "PBEsol": -0.7}, "η_in_HSE06": 0.51}, {"nucleus": "¹⁷O", "count": 1, "place_Å": "0.42 3.26 -0.42", "from_the_nearest_atom_with_the_most_spin_Å": 2.75, "neighbours": "3 Zr at 2.05 to 2.15 Å", "spin_on_each_atom": {"HSE06": 0.03, "DD-PBE0": 0.03, "r²SCAN": 0.031, "PBEsol": 0.034}, "spin_in_its_sphere_in_HSE06": {"s": 0.001, "p": 0.017}, "isotropic_a_MHz": {"HSE06": -6.99, "DD-PBE0": -6.76, "r²SCAN": -9.12, "PBEsol": -5.34}, "core's_part_of_a_in_HSE06_MHz": 2.9, "axial_b_MHz": {"HSE06": -3.81, "DD-PBE0": -3.85, "r²SCAN": -4.07, "PBEsol": -4.06}, "principal_values_in_HSE06_MHz": [-14.6, -3.36, -2.99], "axis_of_b_in_HSE06": "0.40 0.82 -0.41", "quadrupole_coupling_eQVzz/h_MHz": {"HSE06": 0.54, "DD-PBE0": 0.49, "r²SCAN": 0.35, "PBEsol": 0.31}, "η_in_HSE06": 0.91}, {"nucleus": "¹⁷O", "count": 1, "place_Å": "-1.59 0.97 -1.08", "from_the_nearest_atom_with_the_most_spin_Å": 2.68, "neighbours": "3 Zr at 2.13 to 2.29 Å and 1 Hf at 2.14 Å", "spin_on_each_atom": {"HSE06": 0.014, "DD-PBE0": 0.014, "r²SCAN": 0.014, "PBEsol": 0.015}, "spin_in_its_sphere_in_HSE06": {"s": 0.001, "p": 0.008}, "isotropic_a_MHz": {"HSE06": -6.3, "DD-PBE0": -6.13, "r²SCAN": -7.23, "PBEsol": -5.07}, "core's_part_of_a_in_HSE06_MHz": 1.34, "axial_b_MHz": {"HSE06": -1.99, "DD-PBE0": -2.01, "r²SCAN": -2.18, "PBEsol": -2.05}, "principal_values_in_HSE06_MHz": [-10.3, -4.39, -4.23], "axis_of_b_in_HSE06": "0.86 0.22 0.45", "quadrupole_coupling_eQVzz/h_MHz": {"HSE06": -0.85, "DD-PBE0": -0.84, "r²SCAN": -0.81, "PBEsol": -0.77}, "η_in_HSE06": 0.33}, {"nucleus": "⁹¹Zr", "count": 1, "place_Å": "2.56 -0.14 -2.72", "from_the_nearest_atom_with_the_most_spin_Å": 3.06, "neighbours": "7 O at 2.07 to 2.25 Å", "spin_on_each_atom": {"HSE06": 0.011, "DD-PBE0": 0.011, "r²SCAN": 0.012, "PBEsol": 0.015}, "spin_in_its_sphere_in_HSE06": {"s": 0.002, "d": 0.007}, "isotropic_a_MHz": {"HSE06": -5.25, "DD-PBE0": -5.51, "r²SCAN": -4.3, "PBEsol": -7.2}, "axial_b_MHz": {"HSE06": -1.07, "DD-PBE0": -1.09, "r²SCAN": -1.06, "PBEsol": -1.24}, "principal_values_in_HSE06_MHz": [-7.38, -4.55, -3.82], "axis_of_b_in_HSE06": "-0.38 0.92 0.09", "quadrupole_coupling_eQVzz/h_MHz": {"HSE06": -36.0, "DD-PBE0": -36.0, "r²SCAN": -35.0, "PBEsol": -36.1}, "η_in_HSE06": 0.27}], "agreement_between_methods": {"about": "Each is against HSE06. The overlap is 1 − Σ|s − s′|/Σ(|s| + |s′|) over all atoms, and is 1 where their spins are the same. The counts and the mean are over the shells above that have a principal value of 5 MHz or more in HSE06, and the mean is of the changes' sizes, in the principal value whose axis lies nearest to that of HSE06's largest. DD-PBE0 has nearly HSE06's share of exact exchange in this host, so their agreement is little test.", "DD-PBE0": {"overlap_of_the_atoms'_spins": 0.99, "shells_with_the_same_sign_of_a": "8 of 8", "same_strongest_shell": true, "mean_change_in_the_largest_principal_value_percent": 2}, "r²SCAN": {"overlap_of_the_atoms'_spins": 0.99, "shells_with_the_same_sign_of_a": "8 of 8", "same_strongest_shell": true, "mean_change_in_the_largest_principal_value_percent": 19}, "PBEsol": {"overlap_of_the_atoms'_spins": 0.93, "shells_with_the_same_sign_of_a": "8 of 8", "same_strongest_shell": true, "mean_change_in_the_largest_principal_value_percent": 16}}, "host_crystal": {"space_group": "P2_1/c", "primitive_cell_Å": ["5.1534 0.0000 -0.0098", "0.0000 5.2249 0.0000", "-0.8617 0.0000 5.2606"], "supercell_matrix": [[-1, -2, -1], [1, -2, 1], [-2, 1, 1]], "nearest_image_Å": 12.5}, "run_times": ["a rough start in PBEsol or PBEsol+U, an HSE06 relaxation, and the couplings in HSE06 and then in the three other methods, in VASP (144 atoms): 13,315 s on 16 vCPUs (AMD EPYC)."]}